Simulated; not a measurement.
{"formula": "Mg14CdZnO16", "space_group": "Pmmm", "property": "refractive index and optical absorption", "method": {"name": "r²SCAN by independent particles, moved to HSE06's gap, without excitons, local fields, phonons or spin–orbit coupling", "program": "dft", "known_error": "In our tests on 54 crystals with direct gaps over 1.2 eV, it missed the refractive index measured below the gap by 3% on average, while Abbe numbers were about a quarter too high, and absorption near the edge was often only half the measured."}, "notes": ["But for a few atoms, the crystal's cell is nearly 16 copies of a smaller one. The smaller cell's bands and phonon branches are folded into this one's zone, so a gap may be direct, or a state or mode lie at Γ, only by that folding.", "The remaining notes are on the crystal's structure and ground state.", "The gap in r²SCAN is typically 20 to 30% too narrow, by our tests."], "values": {"refractive_index_at_long_wavelengths": 1.74, "electronic_permittivity": 3.03, "refractive_index_at_589_nm": 1.76, "refractive_index_at_589_nm_by_polarisation": {"along a": 1.77, "along b": 1.76, "along c": 1.75}, "birefringence_at_long_wavelengths": 0.01, "birefringence_at_589_nm": 0.011, "abbe_number": 56, "onset_of_direct_absorption_at_1_per_μm_eV": 5.7, "onset_above_band_gap_eV": 1.6, "onset_of_direct_absorption_at_10_per_μm_eV": 6.26, "direct_absorption_at_589_nm_per_μm": 0, "efficiency_of_an_ideal_solar_cell_0.5_μm_thick_by_direct_absorption_percent": 0.0}, "structure": {"cell": {"a": 4.261, "b": 8.492, "c": 8.517}, "sites": [["Mg", "1a", 0, 0, 0], ["Mg", "1e", 0, 0.5, 0], ["Mg", "2o", 0.5, 0.2507, 0], ["Mg", "2p", 0.5, 0.2558, 0.5], ["Mg", "2s", 0.5, 0, 0.2448], ["Mg", "2t", 0.5, 0.5, 0.2494], ["Mg", "4u", 0, 0.2529, 0.2471], ["Cd", "1c", 0, 0, 0.5], ["Zn", "1g", 0, 0.5, 0.5], ["O", "1b", 0.5, 0, 0], ["O", "1d", 0.5, 0, 0.5], ["O", "1f", 0.5, 0.5, 0], ["O", "1h", 0.5, 0.5, 0.5], ["O", "2m", 0, 0.2517, 0], ["O", "2n", 0, 0.264, 0.5], ["O", "2q", 0, 0, 0.2352], ["O", "2r", 0, 0.5, 0.2429], ["O", "4v", 0.5, 0.2497, 0.251]], "relaxed_in": "r²SCAN", "starting_structure": "a calculated one from the Alexandria database"}, "ground_state": {"method": "r²SCAN", "program": "dft", "energy_above_hull_meV_per_atom": 37, "magnetic_order": "none"}, "notes_on_the_results": {"notes": ["Every transition is moved up by 1.02 eV, which makes the least direct gap 5.09 eV, as in HSE06. The band gap in HSE06 is 4.10 eV, and without phonons nothing is absorbed between the two.", "The transition across r²SCAN's least direct gap, at Γ, is forbidden or nearly so: its Kane energy 2|p|²/m is under 0.01 eV. The first transition at that point whose mean Kane energy is 1 eV or more lies 0.61 eV higher.", "Direct absorption that is under 1 per μm, but can still matter in a thick piece, begins at the least direct gap of 5.09 eV.", "The polarisations' onsets lie close together: their spread, from where one reaches 1 per μm to where all do, is 0.03 eV.", "Up to 12 eV, the mean ε₂, smoothed, has peaks of 1.9 at 7.9 eV and 2.8 at 10.8 eV.", "The onsets share the error of HSE06's gap. In our tests on crystals other than halides to which it gave 4 to 6 eV, HSE06 missed 14 measured band gaps by 0.4 eV on average, nearly always too narrow, and 28 edges of absorption by as much, either way."]}, "run_times": {"this_property": ["HSE06 single point with band energies (32 atoms, 45 k-points, bands at 2 k-points): 32 s on 16 vCPUs (AMD EPYC).", "r²SCAN single point with independent-particle optics, 2 runs (32 atoms, 60 k-points): 14 s (1 k-point for the optics, 49 empty bands) and 14 min (77 empty bands) on 4 vCPUs (AMD EPYC).", "Together these used 64 vCPU-minutes."]}}